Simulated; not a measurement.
{"formula": "CsIn2NpI6", "space_group": "R3", "property": "refractive index and optical absorption", "method": {"name": "r²SCAN+rVV10 by independent particles, moved to HSE06's gap, without excitons, local fields, phonons or spin–orbit coupling", "program": "dft", "known_error": "We have no test on magnets, and in our tests on 54 other crystals with direct gaps over 1.2 eV, it missed the refractive index measured below the gap by 3% on average."}, "notes": ["In a magnet one shift for all transitions is crude, and those within an ion's own shell, which colour many such crystals, are missing. With Np, spin–orbit coupling could lower the edge by anything from almost nothing to about 1.2 eV, and no value from this spectrum is corrected for that. If p, d or f levels of Np and I form a band edge, spin–orbit coupling mixes them, which can brighten a weak or forbidden transition, though not one that parity forbids, and can shrink the spread between polarisations. r²SCAN+rVV10 misplaces the f levels of Np, so the transitions from or to them are unreliable.", "Spin–orbit coupling, which is left out, splits a partly filled f shell, and may change the gap and this spectrum markedly.", "The onsets share the error of HSE06's gap. We have no test on such magnets, and in our tests on four magnetic dioxides of actinides HSE06 missed the measured gap by 0.3 eV on average.", "The remaining notes are on the crystal's structure and ground state.", "A partly filled 5f shell has several states in r²SCAN, and a calculation can end in one that is up to 0.1 eV per atom above the lowest, with another gap and another ranking of the magnetic orders.", "The ground state's moments on neptunium are the spins alone, without the orbital moments that spin–orbit coupling brings. The real moments on neptunium, and their order, may be quite different, or they may vanish.", "r²SCAN puts the filled 5f levels of neptunium too high and the empty ones too low, so the real gap may be much wider than r²SCAN's, as it was by 1.5 to 2 eV in our tests of three dioxides.", "r²SCAN+rVV10 can choose the wrong magnetic order, or give one to a crystal that really has none."], "caution": "The crystal's structure or ground state is in some doubt; see the notes after the results.", "structure": {"cell": {"a": 8.633, "c": 22.414}, "sites": [["Cs", "3a", 0, 0, 0], ["In", "3a", 0, 0, 0.2022], ["In", "3a", 0, 0, 0.726], ["Np", "3a", 0, 0, 0.5293], ["I", "9b", 0.0519, 0.3576, 0.1175], ["I", "9b", 0.0939, 0.7359, 0.2862]], "relaxed_in": "r²SCAN+rVV10", "starting_structure": "a calculated one from the Alexandria database"}, "values": {"refractive_index_at_long_wavelengths": 2.05, "electronic_permittivity": 4.19, "refractive_index_at_589_nm": 2.15, "refractive_index_at_589_nm_by_polarisation": {"across c": 2.14, "along c": 2.15}, "birefringence_at_long_wavelengths": 0.006, "birefringence_at_589_nm": 0.008, "abbe_number": 14, "onset_of_direct_absorption_at_1_per_μm_eV": 3.14, "onset_above_band_gap_eV": 0.47, "onset_of_direct_absorption_at_10_per_μm_eV": 3.97, "direct_absorption_at_589_nm_per_μm": 0, "efficiency_of_an_ideal_solar_cell_0.5_μm_thick_by_direct_absorption_percent": 2.6}, "ground_state": {"method": "r²SCAN+rVV10", "program": "dft", "energy_above_hull_meV_per_atom": 75, "magnetic_order": "ferromagnetic", "kind_of_order_is_decided_in_this_method": false}, "notes_on_the_results": {"notes": ["Every transition is moved up by 1.16 eV, which makes the least direct gap 2.77 eV, as in HSE06. The band gap in HSE06 is 2.67 eV, and without phonons nothing is absorbed between the two.", "The transition across r²SCAN+rVV10's least direct gap, at Γ, is forbidden or nearly so: its Kane energy 2|p|²/m is under 0.01 eV. The first transition at that point whose mean Kane energy is 1 eV or more lies 0.89 eV higher.", "Direct absorption that is under 1 per μm, but can still matter in a thick piece, begins at the least direct gap of 2.77 eV.", "Some polarisation reaches 1 per μm at 3.11 eV, and at 3.75 eV all of them do, a spread of 0.63 eV. By axis, it is first reached at 3.11 eV across c and 3.75 eV along c. In between, the strongest absorption falls back to 0.55 per μm, at 3.43 eV.", "Up to 10 eV, the mean ε₂, smoothed by 0.1 eV, has peaks of 4.9 at 4.5 eV, 5.9 at 6.5 eV and 4.2 at 8.2 eV.", "Sunlight (AM1.5G) offers 4.3 mA/cm² above the band gap of 2.67 eV, of which a film 500 nm thick on a mirror, with no reflection at its front, absorbs 1.2 by direct transitions. With only the radiative loss of a perfect absorber with that gap, a film's efficiency would be 2.6%.", "The remaining notes are on the crystal's structure and ground state.", "The magnetic order is undecided, since the lowest states are too close to rank with confidence. The spins lie 8.6 Å or more apart and hardly couple, so they would be paramagnetic at all but the lowest temperatures.", "The gap depends on the order: in r²SCAN+rVV10 and on the same k-points, another state, with opposed spins and no net moment, has a gap that is 0.06 eV wider."]}, "run_times": {"this_property": ["HSE06 single point with band energies, 2 runs (10 atoms, 16 k-points, bands at 2 k-points, spin-polarised): 6.8 to 8.1 min each on 16 vCPUs (Intel Xeon).", "PBEsol+U single point, 2 runs (10 atoms, 9 k-points, spin-polarised): 15 to 48 s each on 4 vCPUs (Intel Xeon).", "PBEsol+U search for the lowest filling of the orbitals (10 atoms, 9 k-points, spin-polarised, light settings): 39 s on 4 vCPUs (Intel Xeon).", "r²SCAN+rVV10 single point with independent-particle optics, 2 runs (10 atoms, 128 k-points, spin-polarised): 3.5 min (1 k-point for the optics, 37 empty bands) and 17 min (91 empty bands, k·p interpolation between the k-points) on 16 vCPUs (Intel Xeon).", "Together these used 9.6 vCPU-hours."]}}